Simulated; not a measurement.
{"material": "amorphous Ta₃₉Al₃₇Zr₂₄ oxide", "nominal_atomic_percent": {"Al": 12.29, "O": 66.78, "Ta": 12.96, "Zr": 7.97}, "how_its_cells_were_made": "The learned potential PET-MAD-S 1.6 cooled 6 melts of about 101 atoms (starting temperature 3900 to 4400 K) at 87 to 98 K/ps, with its pressure corrected to DFT's, to 45% of their starting temperature, and then to 300 K in a few ps. VASP, in r²SCAN+rVV10 without spin, then relaxed each glass's atoms and volume at 0 K. Springs kept the hot anions from pairing. So fast a quench leaves more disorder than a real glass has, and the composition may really crystallise or unmix.", "cell": "Number 1 of 6. One cell's values scatter about the glass's.", "atoms_in_the_cell": {"Al": 13, "O": 68, "Ta": 13, "Zr": 8}, "structure": {"method": "A learned potential's quench, last relaxed in r²SCAN+rVV10 by our DFT code.", "cubic_cell_side_angstrom": 10.829, "positions_angstrom": {"Al": [[4.84, 0.6, 3.33], [10.48, 4.7, 10.33], [2.61, 2.37, 5.18], [6.44, 2.71, 7.24], [4.75, 2.34, 9.89], [7.86, 0.32, 3.59], [3.94, 8.32, 6.91], [3.05, 10.58, 5.87], [9.02, 2.32, 9.24], [4.89, 10.28, 0.34], [6.68, 1.79, 1.09], [5.81, 0.57, 5.87], [5.85, 6.78, 5.26]], "O": [[6.36, 9.8, 10.15], [5.64, 1.75, 8.53], [1.18, 4.43, 9.55], [9.24, 3.86, 5.48], [5.2, 7.04, 6.87], [4.86, 7.91, 4.32], [9.62, 8.02, 6.14], [0.97, 9.45, 10.08], [9.37, 6.17, 3.26], [3.02, 2.15, 9.71], [10.79, 7.48, 8.32], [2.77, 6.58, 6.86], [2.93, 3.87, 1.01], [5.03, 5.14, 5.16], [3.42, 3.28, 3.81], [7.29, 6.92, 8.98], [4.67, 8.45, 0.37], [1.0, 1.4, 8.92], [6.18, 10.82, 4.27], [10.1, 1.04, 5.77], [2.05, 1.1, 6.5], [0.11, 3.11, 7.55], [2.82, 3.64, 6.52], [5.09, 4.72, 2.26], [3.53, 4.47, 8.67], [3.48, 0.76, 4.46], [10.37, 5.5, 1.06], [7.18, 0.94, 6.86], [1.06, 7.84, 1.14], [5.58, 2.08, 2.69], [5.49, 2.41, 5.67], [10.02, 3.45, 2.65], [4.64, 10.1, 2.2], [7.98, 1.95, 4.28], [2.57, 8.91, 5.85], [7.22, 4.54, 3.53], [5.5, 6.21, 10.3], [8.04, 9.25, 7.91], [9.35, 5.21, 9.11], [7.85, 3.09, 1.4], [9.38, 0.78, 8.45], [1.04, 2.59, 4.36], [7.83, 1.48, 10.3], [0.31, 5.68, 6.36], [5.22, 1.18, 0.32], [0.51, 9.72, 7.15], [3.16, 10.38, 0.01], [9.68, 8.42, 2.19], [8.94, 8.27, 10.26], [1.48, 5.38, 3.03], [7.73, 5.63, 0.62], [7.67, 0.52, 1.85], [9.9, 0.86, 3.13], [5.86, 4.47, 7.65], [8.54, 9.69, 4.24], [0.38, 7.67, 4.23], [7.43, 7.18, 4.75], [1.07, 1.85, 1.38], [5.51, 3.8, 10.51], [3.39, 8.58, 8.54], [6.63, 7.8, 1.98], [2.83, 6.31, 10.51], [8.41, 6.03, 6.98], [10.26, 0.01, 0.48], [9.98, 3.01, 10.52], [8.0, 3.29, 8.15], [4.65, 10.2, 6.56], [3.79, 6.73, 1.99]], "Ta": [[8.93, 7.6, 8.05], [1.96, 3.23, 8.44], [9.04, 7.97, 4.32], [9.81, 2.34, 4.42], [4.11, 5.27, 0.58], [0.16, 0.63, 7.31], [9.77, 4.69, 7.04], [10.32, 8.95, 0.48], [5.44, 3.74, 3.75], [0.33, 6.7, 2.53], [4.89, 8.13, 2.49], [8.47, 4.78, 2.12], [4.05, 5.19, 7.01]], "Zr": [[1.56, 0.65, 10.67], [7.33, 0.13, 8.71], [9.51, 1.69, 1.37], [0.9, 7.69, 6.43], [6.7, 7.8, 10.73], [2.71, 8.28, 10.28], [1.71, 3.43, 2.55], [7.0, 4.97, 9.37]]}}, "density": {"method": "The volume that VASP's r²SCAN+rVV10 gave after the learned potential's quench.", "known_error": "It was 4% from the measured density (root mean square) in 45 oxide glasses and dense films.", "g_per_cm3": 5.91}, "thermal_conductivity": {"method": "Calculated by the harmonic theory of Allen and Feldman, in r²SCAN+rVV10 without spin, by our plane-wave PAW DFT code. That relaxed the cell's atoms again at its volume, to 0.003 eV/Å, and found its force constants by perturbation theory, at 500 eV and Γ. They were interpolated to 4×4×4 wavevectors, with the long-ranged forces of the Born charges. A mode's diffusivity sums its couplings to the others by the heat flux, and we gave that sum's delta function a Gaussian's standard deviation of 1.2 meV, which is four spacings of the lower half of the modes. The modes have Bose–Einstein statistics, and the structure is frozen at every temperature. Anharmonicity, the long free paths of sound waves, any electrons' heat and a film's interfaces are left out.", "known_error": "It usually reads low, and it failed its check on films. For about 55 bulk oxide glasses at room temperature, it gave a median 0.8 of the measured value, and 0.65 to 1.1 for eight in ten. About a quarter of those were measured as diffusivities, which we multiplied by our own heat capacities. For 19 oxide and nitride films the median was 0.8 too, but that range was 0.5 to 1.6, and it predicted the changes between one laboratory's films no better than assuming none. In–Zn and In–Ga–Zn oxides read 0.45 to 0.75, and no oxide of Hf or Zr could be checked. Other temperatures are nearly unchecked, and the cold values can be much lower still, as Si₃N₄'s was at 100 K.", "at_300_k_w_per_m_k": 0.857, "along_x_y_and_z_at_300_k_w_per_m_k": [0.804, 0.912, 0.856], "by_temperature_w_per_m_k": {"100 K": 0.396, "150 K": 0.566, "200 K": 0.693, "250 K": 0.788, "300 K": 0.857, "400 K": 0.949, "500 K": 1.0, "600 K": 1.03}}, "dielectric_response": {"method": "Perturbation theory in r²SCAN+rVV10 by our DFT code, on a shifted 2×2×2 mesh, with the ions' part from the harmonic modes at Γ. One soft mode can dominate that part in a cell.", "known_error": "These weren't themselves checked against measurements. In 356 oxide cells both constants were a median 2% above those of a method in VASP, whose static constant erred by about 25% against measured oxides. That one was 1.6 to 1.8 times too high for five of nine films with much La or Zr, and only 0.4 to 0.6 of the four highest measured constants, those of Nb₂O₅, SrTa₂O₆, LaLuO₃ and a bismuth borate.", "electronic_dielectric_constant": 3.93, "static_dielectric_constant": 17.3, "mean_born_charges_e": {"Al": 3.02, "O": -2.27, "Ta": 5.68, "Zr": 5.15}}, "run_times": ["r²SCAN+rVV10 relaxation, perturbation theory with a field and Allen–Feldman sums in our DFT code (102 atoms): 629 s on 16 vCPUs (AMD EPYC)."]}